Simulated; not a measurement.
{"film": "amorphous In–Ga oxide (In:Ga = 1:2)", "defect": "one added H", "method": "Plane-wave PAW DFT in VASP 6.6.1, with the potentials In_d, Ga_d_GW, Zn, O and H, at 450 eV, in a periodic amorphous cell of about 72 metal atoms, made self-consistent at the one k-point (¼, ¼, ¼). Each run begins with a rough one in PBEsol, which in a charged cell gives a BRMIX warning, as it starts from neutral atoms. Every run is a single point at a structure that r²SCAN relaxed in our DFT code, in a cell that a learned potential had quenched. A defect's structure is a minimum from a search about one site. It needn't be the lowest there, nor its charge the stable one. The cell has one defect for about 100 O, and a uniform background cancels any charge. Its O are matched to the perfect film's by the least movement, which also names any vacant site, and a distance from the defect is from the nearest of that site and its H. r²SCAN and LAK are meta-GGAs, and HSE06 is a screened hybrid. A shift is a core electron's binding energy, as XPS sees it, less its element's mean in the perfect cell. An initial-state shift has no hole, and is that of the depth of r²SCAN's 1s level, for the metals too. A shift with the hole comes from the cost in total energy of taking an electron from one atom's O 1s, In 3d, Ga 2p or Zn 2p shell and out of the cell, while the valence electrons relax, without spin, and the atoms and the other core electrons are held. That cost less the 1s level's depth is set against its mean over eight O, or two atoms of that metal, drawn at random from the perfect cell, and the difference is added to the initial-state shift. A defect's cell is aligned with the perfect one on the levels of the half of the atoms that lie furthest from the defect. The atoms described are any hydroxyl's O, the nearest metal to any H on metal and, where electrons are trapped, the nearby metal or pair of metals whose spheres gain most s electrons in r²SCAN. Beside an H, those must also match the metals that hold the electrons in our DFT code. If that leaves no O or no metal, the most changed one is added, which is that within 4 Å whose 1s level the defect moves most, up or down. In, Ga and Zn count as bonded to O within 2.65, 2.35 and 2.5 Å, and to H within 2.45, 2.2 and 2.25, and H to O within 1.3.", "film's_making": "The film is modelled by 8 cubic, periodic and stoichiometric cells of 180 atoms, with no surface and no hydrogen of their own. A learned potential cooled each from a melt, at 10 K/ps from 1,900 to 700 K, at no pressure. r²SCAN relaxed the cells to zero pressure, though a cube keeps a shear stress of about 1 GPa, and aged them: it put a vacancy (neutral, and +2) or a proton at each O, or a hydride beside each metal atom, relaxed, undid that and relaxed again, and kept any form that was over 0.04 eV lower with no O–O or metal–metal bond. A wider search can still find lower ones. A sputtered or ALD film isn't made so, and its structure may differ.", "known_errors": "An initial-state shift can have the wrong sign beside a defect: in our first 450 or so defects, r²SCAN's hole added 0.4 to 1.0 eV at a hydroxyl, and took 0.3 to 1.0 eV from a metal with trapped electrons, 0.2 ± 0.1 from a hydride's metal and 0.1 ± 0.2 from an O beside a vacancy. Beside a charged defect that was alone, with no free carriers, the shifts would be roughly 0.2 eV higher for each positive charge and lower for each negative one, which can be 100% of them, and that isn't added. The few drawn atoms leave the zero of the shifts with a hole unsure by about 0.04 eV, or 8% of a shift of 0.5 eV. In five defects' cells, a cutoff of 600 eV or four k-points moved r²SCAN's shifts by at most 0.01 eV, or 2% of their mean size. Between gases, such shifts were within about 5% of those of PySCF with all electrons, though each metal had only two or three gases. No larger cell was tried, and no second code has repeated a film.", "lab_check": "Against hydroxyls' measured O 1s shifts in eight crystalline hydroxides and oxyhydroxides, r²SCAN's were 14% (0.16 eV) off on average, mostly too small, which passes our bar of 25%. LAK's and HSE06's were 12% off. In amorphous InGaZnO₄, ZnGa₂O₄ and ZnAl₂O₄, seven separations of O 1s from a metal's line, less the same in that metal's own oxide, were 92% (0.23 eV) off in r²SCAN, which misses that bar, though the sources themselves scatter by 0.1 to 0.3 eV. The shifts of metal–metal bonds in GaSe and InSe had the right sign and were 33% too small, but are too few for a test. No shift at a vacancy or a hydride was checked.", "series": "XPS shifts: added H atoms in amorphous In–Ga oxide (In:Ga = 1:2)", "cell": {"name": "cell 2, site 166", "atoms_with_no_defect": "In24 Ga48 O108", "side_Å": 13.1, "film's_density_g/cm³": 5.82}, "charge": "−1", "hydrogen_is": "a hydroxyl", "atoms_within_4_Å_of_the_defect_or_described_below,_by_their_numbers_in_this_cell,_xyz_in_Å": "H 180: 0.00 0.00 0.00; O 118: -0.79 -0.55 -0.15; O 130: 1.92 -0.64 -0.55; O 73: -0.83 1.88 -1.26; Ga 49: -1.81 0.34 -1.54; In 2: 0.55 -2.31 -0.74; O 107: 0.37 -1.64 2.11; O 74: -0.16 1.42 2.42; In 12: -0.53 2.70 0.73; Ga 42: 0.92 -0.03 2.79; Ga 55: -1.49 -2.08 1.62; O 135: 1.55 2.70 0.31; O 146: 2.59 0.16 2.00; O 176: -2.32 -1.48 -2.04; O 119: -0.97 -3.29 0.22; O 166: -2.42 -0.41 2.54; O 125: 1.13 0.58 -3.34; Ga 29: 3.34 -1.31 0.40; O 85: 1.05 -2.22 -2.73; O 108: -3.56 0.59 -0.78; In 13: 2.61 -0.75 -2.53; Ga 56: -3.57 0.07 1.08; O 95: -3.23 -1.77 0.75; O 140: -2.91 1.89 1.47; Ga 51: -1.89 1.28 3.06; O 172: 2.42 -3.04 0.50; O 148: -1.81 0.82 -3.46; In 0: -1.55 5.07 -0.12", "about_this_form": ["In r²SCAN this form's highest filled level lies over the conduction edge or within 0.3 eV of it, so in a larger cell the band may take its electrons.", "Its H is bonded as at charge +1, and metals nearby trap the two further electrons. Except in Ga-rich films with no In, such forms nearly always lie over their site's form at +1 in HSE06, even with the Fermi level at the conduction edge."], "atoms": [{"line": "O 1s of atom 118", "is": "a hydroxyl's O", "neighbours_(and_how_many_O_each_metal_has)": "Ga at 1.95 Å (5 O), In at 2.29 Å (5 O); H at 0.972 Å", "from_the_defect_Å": 0.97, "in_the_perfect_film": "Ga at 1.95 Å (5 O), In at 2.10 Å (5 O), In at 2.22 Å (5 O), Ga at 2.28 Å (6 O)", "moved_from_there_Å": 0.15, "initial-state_shift_in_r²SCAN_eV": 0.58, "of_which_the_change_from_the_perfect_film_eV": 0.7, "shift_with_the_hole_eV": {"r²SCAN": 1.15, "LAK": 1.28, "HSE06": 1.14}}, {"line": "In 3d of atom 12", "is": "a metal with a share of the trapped electrons", "neighbours": "O at 2.12, 2.15, 2.18 and 2.62 Å; nearest metal In at 2.72 Å", "from_the_defect_Å": 2.85, "in_the_perfect_film": "O at 2.05, 2.08, 2.10, 2.19 and 2.20 Å; nearest metal Ga at 2.99 Å", "moved_from_there_Å": 1.99, "s_electrons_gained_in_r²SCAN": 0.23, "initial-state_shift_in_r²SCAN_eV": -0.24, "of_which_the_change_from_the_perfect_film_eV": -0.2, "shift_with_the_hole_eV": {"r²SCAN": -0.81, "LAK": -0.85, "HSE06": -0.9}}, {"line": "In 3d of atom 0", "is": "a metal with a share of the trapped electrons", "neighbours": "O at 2.08, 2.15, 2.16, 2.23 and 2.30 Å; nearest metal In at 2.72 Å", "from_the_defect_Å": 5.31, "in_the_perfect_film": "O at 2.04, 2.11, 2.12, 2.13 and 2.19 Å; nearest metal Ga at 3.02 Å", "moved_from_there_Å": 0.15, "s_electrons_gained_in_r²SCAN": 0.05, "initial-state_shift_in_r²SCAN_eV": -0.51, "of_which_the_change_from_the_perfect_film_eV": -0.35, "shift_with_the_hole_eV": {"r²SCAN": -0.91, "LAK": -0.99, "HSE06": -1.04}}], "other_atoms_within_4_Å": {"columns": "the atom (and its neighbours), its distance from the defect in Å, its initial-state shift in r²SCAN, and the change in that from the perfect film, in eV", "rows": ["O 130 (In2Ga, was In3Ga) 2.10 -0.62 -0.71", "O 73 (In2Ga) 2.41 -0.68 -0.26", "Ga 49 (5 O) 2.41 0.09 -0.02", "In 2 (5 O) 2.49 0.22 0.07", "O 107 (InGa2) 2.70 -0.17 0.04", "O 74 (InGa2) 2.81 0.44 0.06", "Ga 42 (4 O) 2.94 -0.05 -0.09", "Ga 55 (5 O, was 6 O) 3.03 0.03 0.16", "O 135 (In2Ga) 3.13 -0.32 -0.40", "O 146 (In2Ga2) 3.28 0.30 -0.04", "O 176 (Ga3) 3.43 0.23 0.01", "O 119 (InGa2) 3.44 -0.02 0.18", "O 166 (Ga4) 3.54 0.02 0.07", "O 125 (InGa2) 3.57 -0.22 -0.11", "Ga 29 (5 O, was 6 O) 3.62 0.32 -0.24", "O 85 (In2Ga) 3.67 -0.70 -0.20", "O 108 (Ga3) 3.70 0.54 0.04", "In 13 (6 O) 3.71 -0.90 -0.16", "Ga 56 (5 O) 3.73 0.16 0.10", "O 95 (Ga3) 3.76 -0.08 0.09", "O 140 (InGa3, was Ga3) 3.77 0.28 0.19", "Ga 51 (5 O, was 4 O) 3.82 -0.05 0.01", "O 172 (In2Ga2) 3.92 0.52 0.04", "O 148 (Ga3) 3.99 0.57 0.00"]}, "initial-state_shifts_in_r²SCAN_of_the_cell's_107_O_other_than_a_hydroxyl's": {"mean_change_from_the_perfect_film_of_the_16_within_4_Å_eV": -0.06, "greatest_eV": {"here": 0.81, "at_the_same_sites_in_the_perfect_film": 0.82}, "number_over_+0.8_eV": {"here": 1, "at_the_same_sites_in_the_perfect_film": 1}}, "rough_addition_to_the_shifts_beside_the_defect_if_it_were_alone,_with_no_background_or_free_carriers,_as_a_point_charge_in_the_film's_calculated_static_permittivity_eV": -0.2, "mean_seconds_for_one_hole_on_16_vCPUs,_with_the_last_two_starting_from_r²SCAN's_orbitals": {"the start in PBEsol": 302, "r²SCAN": 542, "LAK": 657, "HSE06": 3353}, "run_times": ["r²SCAN ground state, with core levels and field gradients, in VASP, 2 runs (180 to 181 atoms): 780 to 899 s each on 16 vCPUs (AMD EPYC).", "single points with a core hole in r²SCAN, then LAK, then HSE06, in VASP, 3 runs (181 atoms): 4,276 to 5,659 s each on 16 vCPUs (AMD EPYC).", "LAK ground state, with core levels and field gradients, in VASP (181 atoms): 968 s on 16 vCPUs (AMD EPYC).", "HSE06 ground state, with core levels and field gradients, in VASP (181 atoms): 2,704 s on 16 vCPUs (AMD EPYC)."]}